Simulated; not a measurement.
{"defect": "a vacancy of O", "passivant": "2 H", "place": "2.1 Å into the amorphous HfO₂ from interface 1, monolayer MoS₂ under amorphous HfO₂", "stack": "amorphous HfO₂ on monolayer MoS₂", "series": ["the passivants of one O vacancy (at O124, a vacancy of O) in a stack of amorphous HfO₂ on monolayer MoS₂, by the passivant", "2 H at the O vacancy of amorphous HfO₂ in a stack of amorphous HfO₂ on monolayer MoS₂, by its depth at interface 1, monolayer MoS₂ under amorphous HfO₂"], "model": "The clean cell has 198 atoms and is 12.7 × 11.0 Å in the plane. It repeats 6 Å of monolayer MoS₂ and 13 Å of amorphous HfO₂, with no vacuum. The periodic stack alternates unstrained monolayer MoS₂ with amorphous HfO₂, whose outermost O atoms are 11 Å apart, across van der Waals gaps. One S atom has a weak bond of 2.9 Å to an exposed Hf. The oxide's faces have 2.9 hydroxyl groups per nm². The oxide was melted and quenched alone, between flat walls, on the learned potential NEP89, and then annealed on the learned potential PET-MAD, while a restraint kept the film from polarising along the normal. This one was chosen from 8 that r²SCAN+rVV10 relaxed, by their energies, gaps, built-in fields and odd coordinations. r²SCAN+rVV10 aged it by keeping whichever of 252 local disturbances lowered it without ordering the glass further, and relaxed its atoms and its period. It is one model of many possible local structures.", "method": "Plane-wave PAW DFT in our DFT code, with waves that fade out about a cutoff of 510 eV and end at 561, the one k-point (¼, ¼, ¼) and 0.01 eV of Gaussian smearing. The meta-GGA r²SCAN and the screened hybrid HSE06 each relaxed all the atoms, at a fixed lattice. In this stack r²SCAN has rVV10 and HSE06 has D3(BJ), and the others have no dispersion. In the model that corrects for periodic images, the sheet has its bulk crystal's permittivities over one layer's spacing, and a further 0.6 Å of vacuum, with smoothed edges, parts it from the insulator on each side. That width was fitted to the far atoms' potentials in 58 charged states of such stacks with glasses, and in five with h-BN. The learned potential PET-MAD, which knows no charge, relaxed 36 starts of the bare defect and 54 with the passivant, and proposed their forms. Rough neutral single points, and then the relaxed states' orbitals, suggested which charges could be stable with the Fermi level between about -0.8 and 3.7 eV on HSE06's scale below. No charge past ±4 was tried, nor past ±2 in a cell that differs from the clean one only by an O atom or an added H. r²SCAN relaxed the likeliest forms, and any that were built by rule, with the charge +2, +1 or 0 when bare and +4, +2, +1 or 0 with the passivant. In each charge that the bare defect or the passivated one held, it also relaxed any new form among the lowest two that another learned potential found from those forms and 32 or more distortions. For the bare and the passivated defect that search had two rounds, whose starts and forms are counted together, repeats included. The second had more and other distortions, and handed up to twice as many forms to r²SCAN. HSE06 relaxed the lowest of them, and further starts. Each charge's lowest state was then solved again with a free spin and a search for lower electronic states. A charge counts only if it stays at the defect, and its periodic images are removed by this study's own solution of Komsa and Pasquarello's model for layered dielectrics. The single points are only of the charges that HSE06 holds. So small a cell can't show a shallow level. A layer's band edges are calculated apart, in the same functional on a k-mesh, and lined up by the potential at its inner atoms. They are the bulk material's, and lack a thin layer's confinement, though a monolayer's are those of the lone sheet. A crystal's have r²SCAN's shift from spin–orbit coupling, which nothing else has, and a glass's lie in the tails of its bands. No energy has vibrations or temperature.", "known_errors": "Against 10 measured activation energies of H₂'s reaction with dangling bonds and of the H's loss, with zero-point terms, HSE06 was 0.35 eV off on average (16% of their size). That missed our marks, but beat predicting no change between like cases. The others' mean misses were: HISS 0.36 eV (17%), r²SCAN 0.39 eV (18%). At the Si and Ge of a channel, its barriers counted from H₂ in the gas were on average 0.33 eV too low (21%), and its energies to free an H atom 0.48 eV too high (18%). Some of the measured barriers count from H₂ dissolved in the oxide, which could move that first error by 0.1 eV (6%) either way. Those are all in Si, SiGe, SiC or SiO₂, and no other material's, passivant's or step's energy was checked. r²SCAN's anharmonic X–H stretches were on average 2.6% from 12 measured ones, some of them on free surfaces. That failed our check, as it did no better between like cases than predicting no change. Against 10 measured levels of dangling bonds at Si and SiC under SiO₂, HSE06 was 0.58 eV off on average (28% of the gap). That failed our check, as it did no better between like cases than predicting no change. On Si its +1/0 levels were on average 0.31 eV too low (28%), and its 0/−1 levels 0.13 eV too high (12%). On SiC those of a C adatom over a second-layer C, which may not be the measured centre, were 2.01 eV too high (62%). Against 46 measured levels of main-group defects in bulk crystals, placed in the middle of such stacks' channels, HSE06 gave a value for 43, and was 0.13 eV off on average (7% of the gap). That missed our marks, but beat predicting no change between like cases. Against 24 measured levels of transition metals placed likewise, HSE06 was 0.18 eV off on average (13% of the gap). That passed our check. Against 9 measured levels in insulators, which are less surely assigned, HSE06 gave a value for 7, and was 0.54 eV off on average (8% of the insulator's calculated gap), mostly too low. That missed our marks, but beat predicting no change between like cases. Against 36 measured valence offsets at insulators, HSE06 was 0.73 eV off on average (36% of their size), mostly too low. That missed our marks, but beat predicting no change between like cases. HSE06's isotropic hyperfine couplings were a median of 22% from 9 measured ones. That missed our marks, but beat predicting no change between like cases. A 4×4 k-mesh moved r²SCAN's formation energies of seven defects by up to 0.03 eV (about 1%) in a stack on Si that is 12 Å wide, and a Si vacancy's by 0.18 eV (about 5%) in one of 11 Å. The search for forms had one round unless the method says two, and it can miss a lower one, above all in a glass. After one round, a harder search put some charge over 0.1 eV lower in r²SCAN in 18 of 70 random defects, by 0.55 eV on average (19% of those formation energies) and up to 1.3. After two, a third round did so in 8 of 50 others, by 0.47 eV on average (23% of those formation energies) and up to 1.0. A state with fewer than two unpaired electrons had our DFT code's light search for lower electronic states, and its standard one lowered none of 180 such states. In 139 defects, VASP's r²SCAN levels on the same structures differed by 0.02 eV on average (0.8% of the first layer's HSE06 gap). In 73 cases drawn at random, a wider search from another seed found a passivated form over 0.1 eV lower in r²SCAN for 21, by up to 3.44 eV (74% of its binding energy). In 69 cases, VASP's r²SCAN binding energy on the same structures differed by 0.03 eV on average (0.5%).", "notes": ["In HSE06's charge +4 the passivant has left the vacancy's neighbours, and bonds only to O178 and O95. That charge's energies and levels are those of the open vacancy with the passivant beside it.", "The lone interstitial: In HSE06's charge +1 it brings the new bond O119–H199.", "Bare: In charge +2 the atoms ended in different forms in HSE06 and r²SCAN, so part of their difference is one of structure.", "Bare: No vacancy was annealed. An ionic glass can close up around an ionised one, so charge +2 may reach lower forms, which would raise its levels. In two bulk cells of amorphous IGZO, anneals gained 0.5 to 0.9 eV, though much of that may have been the glass's own ageing.", "Bare: None of the other charges that were tried gave HSE06 a deep level in that range. This cell can't show a shallow level.", "Bare: The defect may have further levels in its own layer's wider gap, since a charge whose orbital lies in the bands of monolayer MoS₂ can't be kept on it here.", "With the passivant: The defect may have further levels in its own layer's wider gap, since a charge whose orbital lies in the bands of monolayer MoS₂ can't be kept on it here.", "With the passivant: At a level outside the gap of monolayer MoS₂, one of the two charges would in time give its carrier to those bands. It stays at the defect here, since this thin cell's gap is wider or its own atoms hold it."], "conventions": "Edges, levels and orbitals count from each functional's own valence edge of monolayer MoS₂, where that layer comes nearest to the bare defect, though a lone interstitial inside that layer counts from the edge at its own place. A built-in field makes that edge vary with depth, which moves any energy that changes the charge. A binding energy is what it takes to remove the passivant, and a reaction energy is negative where passivation gives energy off. An energy at an edge or at mid-gap has the Fermi level there in monolayer MoS₂, and each defect in its lowest held charge. Atoms keep their numbers in the clean stack, added ones follow those, and z runs across the layers. Each near atom is at its periodic image nearest the defect, so a bond may cross the cell's edge. An IAO charge is an atom's charge in our DFT code's intrinsic atomic orbitals.", "band_edges_eV": {"HSE06": {"monolayer MoS₂": {"valence": 0.0, "conduction": 2.12}, "amorphous HfO₂": {"valence": -0.83, "conduction": 4.72}}, "HISS": {"monolayer MoS₂": {"valence": 0.0, "conduction": 2.14}, "amorphous HfO₂": {"valence": -1.27, "conduction": 5.09}}, "TASK": {"monolayer MoS₂": {"valence": 0.0, "conduction": 1.76}, "amorphous HfO₂": {"valence": -0.37, "conduction": 4.95}}, "r²SCAN": {"monolayer MoS₂": {"valence": 0.0, "conduction": 1.73}, "amorphous HfO₂": {"valence": -0.43, "conduction": 3.99}}}, "binding_energy_eV": {"against 2 free H atoms": {"with both in charge +2": {"HSE06": 5.1, "HISS": 4.98, "r²SCAN": 5.12}, "at the valence edge": {"HSE06": 8.71, "HISS": 8.79, "r²SCAN": 7.9}, "at mid-gap": {"HSE06": 6.59, "HISS": 6.64, "r²SCAN": 6.17}, "at the conduction edge": {"HSE06": 5.1, "HISS": 4.98, "r²SCAN": 5.12}}, "against 2 separate atoms of interstitial H, as found at one place 5.4 Å into the amorphous HfO₂": {"at the valence edge, where HSE06 gives that the charge +1": {"HSE06": -1.18, "r²SCAN": -1.13}, "at mid-gap, where HSE06 gives that the charge +1": {"HSE06": -1.18, "r²SCAN": -1.13}, "at the conduction edge, where HSE06 gives that the charge +1": {"HSE06": -0.55, "r²SCAN": -0.45}}}, "reaction_energy_at_mid-gap_eV": {"exchanging atoms with H₂ molecules": {"HSE06": -2.06, "HISS": -2.12, "r²SCAN": -1.5}}, "effect on the gap of monolayer MoS₂": {"bare, it has the charge +2 across the gap, as a fixed charge or an ionised donor; with the passivant, it has a deep level in the gap, but in charge +4 the passivant has left the vacancy": ["HSE06", "HISS", "TASK", "r²SCAN"]}, "lowest_held_charges_as_the_Fermi_level_rises_through_that_gap": {"bare": {"HSE06": ["+2"], "HISS": ["+2"], "TASK": ["+2"], "r²SCAN": ["+2"]}, "passivated": {"HSE06": ["+4", "+2"], "HISS": ["+4", "+2"], "TASK": ["+4", "+2"], "r²SCAN": ["+4", "+2"]}}, "charge_transition_levels_eV": {"bare": "No deep level was found.", "passivated": {"+4/+2": {"HSE06": 1.81, "HISS": 1.9, "TASK": 1.6, "r²SCAN": 1.39}, "+2/0": {"HSE06": 2.66, "HISS": 2.84, "TASK": 2.44, "r²SCAN": 2.23}}}, "agreement_of_the_functionals": {"spread_of_the_binding_energy_at_mid-gap": "0.47 eV, or 7% of HSE06's binding energy", "all_give_the_reaction_with_the_elements_one_sign": true}, "bare_at_mid-gap_in_HSE06": [{"charge": "+2", "net_spin_moment_mu_B": 0, "atoms": [{"atom": "Hf53", "bonds_angstrom": {"O183": 1.927, "O110": 2.003, "O157": 2.016, "O120": 2.11, "O155": 2.297, "O180": 2.714}, "iao_charge": 1.58, "iao_charge_in_the_clean_stack": 1.6}, {"atom": "Hf73", "bonds_angstrom": {"O105": 1.957, "O178": 1.964, "O157": 1.987, "O170": 1.99, "O141": 2.231}, "iao_charge": 1.5, "iao_charge_in_the_clean_stack": 1.51}, {"atom": "Hf69", "bonds_angstrom": {"O160": 1.927, "O129": 1.999, "O190": 1.999, "O178": 2.098, "O166": 2.126}, "iao_charge": 1.55, "iao_charge_in_the_clean_stack": 1.56}, {"atom": "Hf60", "bonds_angstrom": {"O161": 1.948, "O170": 2.071, "O172": 2.089, "O126": 2.117, "O137": 2.134, "O169": 2.173}, "iao_charge": 1.53, "iao_charge_in_the_clean_stack": 1.52}, {"atom": "O157", "bonds_angstrom": {"Hf73": 1.987, "Hf53": 2.016}, "bond_angles_degrees": [153.4], "iao_charge": -0.79, "iao_charge_in_the_clean_stack": -0.81}, {"atom": "Hf93", "bonds_angstrom": {"O105": 2.074, "O110": 2.081, "O104": 2.091, "O102": 2.11, "O172": 2.114, "O180": 2.222, "O130": 2.412}, "iao_charge": 1.52, "iao_charge_in_the_clean_stack": 1.49}], "distances_across_the_defect_angstrom": {"Hf73–Hf69": 3.58, "Hf53–Hf73": 3.9, "Hf53–Hf69": 4.81}, "new_bonds_angstrom": {"Hf53–O180": 2.71, "Hf93–O130": 2.41}, "broken_bonds_angstrom": {"Hf60–O157": 3.12, "Hf93–O157": 2.94}, "largest_move_of_a_host_atom_angstrom": {"within 5 Å": 0.96, "beyond": 1.19}, "included_correction_for_periodic_images_eV": 0.19}], "passivated_in_HSE06": [{"charge": "+4", "net_spin_moment_mu_B": 0, "atoms": [{"atom": "H199", "bonds_angstrom": {"O178": 0.968}, "iao_charge": 0.37}, {"atom": "H200", "bonds_angstrom": {"O95": 0.983}, "iao_charge": 0.38}, {"atom": "Hf53", "bonds_angstrom": {"O183": 1.921, "O110": 2.041, "O157": 2.064, "O120": 2.097, "O155": 2.221, "O180": 2.536}, "iao_charge": 1.58, "iao_charge_in_the_clean_stack": 1.6}, {"atom": "Hf73", "bonds_angstrom": {"O105": 2.004, "O170": 2.011, "O157": 2.038, "O178": 2.093, "O141": 2.116, "O129": 2.203}, "iao_charge": 1.51, "iao_charge_in_the_clean_stack": 1.51}, {"atom": "Hf69", "bonds_angstrom": {"O160": 1.928, "O190": 1.968, "O129": 2.003, "O166": 2.113, "O178": 2.12}, "iao_charge": 1.56, "iao_charge_in_the_clean_stack": 1.56}, {"atom": "Hf50", "bonds_angstrom": {"O152": 2.014, "O106": 2.038, "O118": 2.044, "O179": 2.085, "O107": 2.151, "O134": 2.176, "O115": 2.701}, "iao_charge": 1.5, "iao_charge_in_the_clean_stack": 1.5}, {"atom": "O151", "bonds_angstrom": {"Hf85": 2.002, "Hf71": 2.032, "Hf65": 2.202}, "bond_angles_degrees": [100.8, 115.5, 143.4], "iao_charge": -0.71, "iao_charge_in_the_clean_stack": -0.74}, {"atom": "Hf63", "bonds_angstrom": {"O138": 1.93, "O98": 2.04, "O141": 2.119, "O190": 2.121, "O116": 2.156, "O168": 2.309}, "iao_charge": 1.53, "iao_charge_in_the_clean_stack": 1.53}], "distances_across_the_defect_angstrom": {"Hf73–Hf69": 3.37, "Hf53–Hf73": 3.86, "Hf53–Hf69": 4.87}, "new_bonds_angstrom": {"Hf52–O143": 2.24, "Hf53–O180": 2.54, "Hf54–O105": 2.79, "Hf58–O159": 2.25, "Hf63–O168": 2.31, "Hf73–O129": 2.2, "Hf77–O121": 2.51, "Hf93–O130": 2.4, "O95–H200": 0.98, "O178–H199": 0.97}, "broken_bonds_angstrom": {"Hf50–O151": 3.04, "Hf63–O178": 3.34, "Hf83–O129": 3.51}, "largest_move_of_a_host_atom_angstrom": {"within 5 Å": 1.28, "beyond": 0.45}, "included_correction_for_periodic_images_eV": 0.74, "near_atoms_angstrom": {"O178": [-0.79, -1.47, -0.66], "O157": [1.58, -0.17, 1.04], "Hf73": [0.46, -1.87, 0.98], "H199": [-0.5, -1.55, -1.58], "Hf53": [1.4, 1.87, 0.78], "O183": [-0.15, 2.5, -0.16], "O129": [-1.52, -1.27, 1.74], "Hf69": [-2.63, -0.79, 0.14], "H200": [-1.32, 1.85, 1.89], "O110": [0.35, 1.71, 2.52], "O160": [-2.92, 0.92, -0.7], "O105": [0.68, -1.66, 2.96], "S7": [-0.95, 0.67, -3.37], "O95": [-2.16, 2.32, 1.73], "O170": [2.05, -3.0, 0.52], "Hf93": [1.41, 0.18, 3.51], "O137": [3.81, -1.14, -0.58], "S39": [0.64, -2.08, -3.4], "O155": [3.48, 2.09, 0.0], "S18": [2.2, 0.67, -3.36], "O141": [-0.27, -3.79, 1.48], "H192": [3.5, -1.64, -1.34], "O166": [-3.96, 0.07, 1.54], "O190": [-3.46, -2.55, -0.07], "O180": [2.92, 1.73, 2.81], "O120": [1.93, 3.7, 1.67], "Hf63": [-2.27, -4.06, 0.84], "O116": [-2.46, -3.72, 2.97], "O168": [-1.83, 4.93, 1.9], "O138": [-1.88, -5.26, -0.61], "O118": [-0.33, -3.37, 4.52], "O98": [-4.2, -4.58, 1.24], "O134": [1.65, -3.51, 6.41], "Hf50": [-0.47, -3.99, 6.47], "Hf71": [-0.99, 3.71, 6.59], "O115": [0.14, -1.61, 7.57], "O106": [-2.03, -2.77, 6.94], "O107": [-1.84, -5.29, 5.43], "O179": [0.44, 5.13, 6.24], "Hf65": [-3.83, 5.25, 6.16], "O151": [-2.27, 4.85, 7.66], "O152": [-0.33, -4.04, 8.47], "Hf85": [-1.81, 5.09, 9.6]}}, {"charge": "+2", "net_spin_moment_mu_B": 0, "atoms": [{"atom": "H199", "bonds_angstrom": {"O138": 0.998}, "iao_charge": 0.38}, {"atom": "H200", "bonds_angstrom": {"Hf73": 2.044, "Hf69": 2.092}, "bond_angles_degrees": [96.6], "iao_charge": -0.31}, {"atom": "Hf53", "bonds_angstrom": {"O183": 1.971, "O110": 1.983, "O120": 2.059, "O157": 2.088, "O155": 2.302, "O180": 2.652}, "iao_charge": 1.57, "iao_charge_in_the_clean_stack": 1.6}, {"atom": "Hf73", "bonds_angstrom": {"O105": 2.02, "O170": 2.044, "H200": 2.044, "O178": 2.045, "O157": 2.119, "O129": 2.297, "O141": 2.333}, "iao_charge": 1.44, "iao_charge_in_the_clean_stack": 1.51}, {"atom": "Hf69", "bonds_angstrom": {"O160": 1.967, "O190": 2.021, "O129": 2.031, "H200": 2.092, "O178": 2.155, "O166": 2.193}, "iao_charge": 1.5, "iao_charge_in_the_clean_stack": 1.56}, {"atom": "Hf83", "bonds_angstrom": {"O145": 1.964, "O153": 1.986, "O166": 1.993, "O108": 2.105, "O148": 2.127}, "iao_charge": 1.57, "iao_charge_in_the_clean_stack": 1.56}, {"atom": "O129", "bonds_angstrom": {"Hf86": 2.0, "Hf69": 2.031, "Hf73": 2.297, "Hf63": 2.732}, "bond_angles_degrees": [79.5, 80.5, 90.9, 100.3, 101.8, 168.9], "iao_charge": -0.76, "iao_charge_in_the_clean_stack": -0.77}], "distances_across_the_defect_angstrom": {"Hf73–Hf69": 3.09, "Hf53–Hf73": 3.69, "Hf53–Hf69": 4.61}, "new_bonds_angstrom": {"Hf52–O143": 2.45, "Hf53–O180": 2.65, "Hf58–O159": 2.43, "Hf63–O129": 2.73, "Hf69–H200": 2.09, "Hf73–O129": 2.3, "Hf73–H200": 2.04, "Hf93–O130": 2.46, "O138–H199": 1.0}, "broken_bonds_angstrom": {"Hf83–O129": 3.21}, "largest_move_of_a_host_atom_angstrom": {"within 5 Å": 0.99, "beyond": 0.31}, "included_correction_for_periodic_images_eV": 0.17}, {"charge": "0", "net_spin_moment_mu_B": 0, "atoms": [{"atom": "H199", "bonds_angstrom": {"Hf73": 2.058, "Hf69": 2.122, "Hf53": 2.451}, "bond_angles_degrees": [99.7, 103.7, 156.6], "iao_charge": -0.31}, {"atom": "H200", "bonds_angstrom": {"Hf73": 1.983}, "iao_charge": -0.38}, {"atom": "Hf53", "bonds_angstrom": {"O183": 1.953, "O110": 1.992, "O120": 2.051, "O157": 2.151, "O155": 2.373, "H199": 2.451}, "iao_charge": 1.56, "iao_charge_in_the_clean_stack": 1.6}, {"atom": "Hf73", "bonds_angstrom": {"H200": 1.983, "O178": 1.985, "O170": 2.022, "O105": 2.037, "H199": 2.058, "O157": 2.141, "O141": 2.585}, "iao_charge": 1.32, "iao_charge_in_the_clean_stack": 1.51}, {"atom": "Hf69", "bonds_angstrom": {"O160": 1.953, "O129": 2.005, "O190": 2.06, "O178": 2.118, "H199": 2.122, "O166": 2.234}, "iao_charge": 1.49, "iao_charge_in_the_clean_stack": 1.56}], "distances_across_the_defect_angstrom": {"Hf73–Hf69": 3.29, "Hf53–Hf73": 3.45, "Hf53–Hf69": 4.48}, "new_bonds_angstrom": {"Hf53–H199": 2.45, "Hf69–H199": 2.12, "Hf73–H199": 2.06, "Hf73–H200": 1.98}, "largest_move_of_a_host_atom_angstrom": {"within 5 Å": 1.29, "beyond": 0.15}, "included_correction_for_periodic_images_eV": -0.01}], "hydrogen's_vibrations_in_r²SCAN": {"charge": "+4", "stretches_with_only_that_bond's_atoms_moving_per_cm": [{"bond": "O95–H200", "length_angstrom": 0.987, "with_H": {"harmonic": 3315, "anharmonic_fundamental": 3019}, "with_D": {"harmonic": 2414, "anharmonic_fundamental": 2258}}], "harmonic_modes_of_its_H_with_all_other_atoms_held_per_cm": [475, 717, 781, 958, 3224, 3452], "their_zero_point_energy_eV": {"H": 0.596, "D": 0.421}}, "higher_forms_with_the_passivant": {"charge +4": {"r²SCAN": [{"eV_higher": 0.14, "net_spin_moment_mu_B": 0, "new_bonds_angstrom": {"Hf53–O180": 2.45, "Hf54–O105": 2.75, "Hf58–O159": 2.26, "Hf63–O168": 2.31, "Hf73–O129": 2.2, "Hf77–O121": 2.58, "Hf93–O130": 2.36, "O110–H200": 1.01, "O178–H199": 0.97}, "broken_bonds_angstrom": {"Hf63–O178": 3.31, "Hf83–O129": 3.53}}, {"eV_higher": 0.24, "net_spin_moment_mu_B": 0, "new_bonds_angstrom": {"Hf53–O180": 2.33, "Hf54–O105": 2.76, "Hf58–O159": 2.41, "Hf63–O168": 2.68, "Hf73–O129": 2.32, "Hf77–O121": 2.44, "Hf93–O130": 2.34, "O160–H200": 0.98, "O183–H199": 0.97}, "broken_bonds_angstrom": {"Hf83–O129": 3.36}}, {"eV_higher": 0.68, "net_spin_moment_mu_B": 0, "new_bonds_angstrom": {"Hf53–O180": 2.63, "Hf93–O130": 2.45, "O129–H200": 0.99, "O160–H199": 0.99}}, {"eV_higher": 1.22, "net_spin_moment_mu_B": 0, "new_bonds_angstrom": {"Hf53–O180": 2.61, "Hf58–O159": 2.24, "Hf63–O168": 2.27, "Hf73–O129": 2.49, "Hf93–O130": 2.56, "O129–H199": 0.99, "O178–H200": 0.97}, "broken_bonds_angstrom": {"Hf50–O151": 3.06, "Hf63–O178": 3.56, "Hf83–O129": 3.41}}]}, "charge +2": {"r²SCAN": [{"eV_higher": 0.21, "net_spin_moment_mu_B": 0, "new_bonds_angstrom": {"Hf53–O180": 2.56, "Hf58–O159": 2.33, "Hf63–O129": 2.62, "Hf63–O168": 2.71, "Hf63–H199": 2.03, "Hf69–H199": 2.45, "Hf73–O129": 2.22, "Hf73–H199": 2.06, "Hf77–O121": 2.65, "Hf93–O130": 2.47, "O178–H200": 0.99}, "broken_bonds_angstrom": {"Hf63–O178": 4.06, "Hf83–O129": 3.37}}, {"eV_higher": 0.35, "net_spin_moment_mu_B": 0, "new_bonds_angstrom": {"Hf53–O180": 2.72, "Hf58–O159": 2.34, "Hf63–O129": 2.58, "Hf63–O168": 2.75, "Hf69–H200": 2.05, "Hf73–O129": 2.2, "Hf73–H200": 2.04, "Hf93–O130": 2.5, "O178–H199": 0.97}, "broken_bonds_angstrom": {"Hf83–O129": 3.42}}, {"eV_higher": 0.4, "net_spin_moment_mu_B": 0, "new_bonds_angstrom": {"Hf53–O180": 2.69, "Hf58–O159": 2.35, "Hf63–O129": 2.6, "Hf63–O168": 2.75, "Hf69–H200": 2.06, "Hf73–O129": 2.19, "Hf73–H200": 2.05, "Hf93–O130": 2.47, "O178–H199": 0.97}, "broken_bonds_angstrom": {"Hf83–O129": 3.42}}, {"eV_higher": 0.58, "net_spin_moment_mu_B": 0, "new_bonds_angstrom": {"Hf53–O180": 2.59, "Hf73–H200": 2.36, "Hf93–O130": 2.63, "H199–H200": 0.76}}, {"eV_higher": 0.63, "net_spin_moment_mu_B": 0, "new_bonds_angstrom": {"Hf53–O180": 2.55, "Hf53–H199": 2.28, "Hf93–O130": 2.57, "H199–H200": 0.76}}, {"eV_higher": 0.71, "net_spin_moment_mu_B": 0, "new_bonds_angstrom": {"Hf58–O159": 2.44, "Hf63–O129": 2.79, "Hf69–H200": 2.01, "Hf73–O129": 2.31, "Hf73–H200": 2.03, "Hf93–O130": 2.4, "O157–H199": 1.0}, "broken_bonds_angstrom": {"Hf83–O129": 3.2, "Hf93–O157": 3.01}}]}, "charge 0": {"r²SCAN": [{"eV_higher": 0.04, "net_spin_moment_mu_B": 0, "new_bonds_angstrom": {"Hf53–H199": 2.4, "Hf53–H200": 2.2, "Hf58–O159": 2.51, "Hf69–H199": 2.11, "Hf73–H199": 2.06, "Hf73–H200": 2.04, "Hf93–O130": 2.6}, "broken_bonds_angstrom": {"Hf73–O141": 3.08}}, {"eV_higher": 0.14, "net_spin_moment_mu_B": 0, "new_bonds_angstrom": {"Hf53–H199": 2.42, "Hf53–H200": 1.93, "Hf69–H199": 2.11, "Hf73–H199": 2.12}}]}}, "charges_tried_and_not_held_with_the_passivant": {"HSE06": {"+1": "an electron lay in the stack's own empty states, wholly or in part"}, "r²SCAN": {"+1": "an electron lay in the stack's own empty states, wholly or in part"}}, "run_times": ["r²SCAN relaxation in our DFT code, 44 runs (197 to 199 atoms): 98 to 1,335 s each on 16 vCPUs (AMD EPYC, Intel Xeon).", "search of the defect's forms with the learned potential PET-MAD, 6 runs (197 to 199 atoms): 197 to 504 s each on 16 vCPUs (AMD EPYC, Intel Xeon).", "r²SCAN single point with a search for lower states in our DFT code, 5 runs (197 to 199 atoms): 279 to 873 s each on 16 vCPUs (AMD EPYC, Intel Xeon).", "r²SCAN rough single points on the proposed forms in our DFT code, 17 runs (197 to 199 atoms): 34 to 240 s each on 16 vCPUs (AMD EPYC, AMD EPYC 9755, Intel Xeon, Intel Xeon 6975P-C).", "relaxations with a learned potential, and not DFT, 13 runs (197 to 199 atoms): 5 to 22 s each on one shared H100.", "HSE06 relaxation in our DFT code, 11 runs (197 to 199 atoms): 401 to 5,177 s each on 16 vCPUs (AMD EPYC, AMD EPYC 9755, Intel Xeon).", "HSE06 single point with a search for lower states in our DFT code, 3 runs (197 to 199 atoms): 53 to 58 s each on one H200.", "HISS single point with a search for lower states in our DFT code (197 atoms): 78 s on one H200.", "HISS single point with a search for lower states in our DFT code, 4 runs (198 to 199 atoms): 81 to 92 s each on one H100.", "TASK single point with a search for lower states in our DFT code, 2 runs (197 to 198 atoms): 451 to 770 s each on 16 vCPUs (AMD EPYC).", "r²SCAN relaxation in our DFT code, 29 runs (198 to 199 atoms): 15 to 65 s each on one H100.", "r²SCAN single point with a search for lower states in our DFT code, 5 runs (199 atoms): 24 to 33 s each on one H100.", "HSE06 relaxation in our DFT code, 5 runs (199 atoms): 24 to 147 s each on one H100.", "HSE06 single point with a search for lower states in our DFT code, 3 runs (199 atoms): 55 to 56 s each on one H100.", "TASK single point with a search for lower states in our DFT code, 3 runs (199 atoms): 25 to 37 s each on one H100.", "r²SCAN displacements of hydrogen in our DFT code (199 atoms): 1,291 s on 16 vCPUs (AMD EPYC 9755).", "HSE06 single point with a search for lower states in our DFT code (199 atoms): 1,641 s on 32 vCPUs (AMD EPYC)."]}